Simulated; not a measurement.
{"material": "amorphous Al₂Be₂O₅ on GaN", "family": "amorphous insulators on GaN and silicon carbide", "design": {"channel": "GaN", "host": "Al", "guest": "Be", "share": 0.5, "nitrogen": 0}, "what": "one cell of amorphous Al₂Be₂O₅", "formula": "Al30Be30O75", "method": "Quenched from the melt with the learned potential PET-MAD, which also gave the vibrations, and relaxed with its cell in r²SCAN (our DFT code). The gap with vibrations is from one snapshot, so its difference from the gap at rest is noisy. A gap is at Γ. It passes over one filled level for every 20 anions, and up to as many empty ones that are spread over fewer than ten atoms. The optical permittivity is from r²SCAN in VASP.", "check_against_measurements": {"summary": "Barriers for holes were compared with 18 photoemission values from three groups, mostly of simple oxides on GaN. A change of insulator within one group's values was 0.63 eV off, against 1.03 eV for predicting no change, but among the metal oxides alone it was hardly better than predicting no change. Barriers for electrons failed the same check (1.6 eV off, no better than no change), and oxynitrides, the interface's own dipole and the other properties are unchecked.", "properties": {"barrier for holes": {"bar": "missed, with an error in a change of 0.63 eV, where 0.5 was allowed and predicting no change gives 1.03", "least_change_taken_as_resolved": "0.65 eV"}}, "failed": {"barrier for electrons": "an error in a change of 1.63 eV, against a bar of 0.50 and 1.60 for predicting no change"}}, "known_limit": "Against 12 measured cases on GaN and SiC, ten of this method's conduction edges were within about 0.8 eV, as often high as low. MgO's was about 3 eV too low, and that of an oxide of Al and Ti 1.5 eV too high. So a change in the barrier for electrons between insulators was no better than predicting none.", "caveats": ["By our own rule, a cell is partly crystallised if its cations' strongest Bragg peak is over half a perfect crystal's. Glassy ones have 0.15 to 0.4 of it, and some lie between.", "The hybrid's gaps of these glasses can miss those of real films by about 2 eV either way. Silica's is 9.9 eV against a measured 8.9 (Afanas'ev and Stesmans, 2000), and MgO's barriers on GaN are 2.3 eV for holes and 0.1 for electrons, against a measured 1.2 and 2.8 (Supardan and colleagues, 2019)."], "quench_ps": 14.4, "partly_crystallised": false, "density_g_cm3": 2.567, "optical_permittivity_zz": 2.549, "gap_ev": {"r2scan": 4.753, "hse06": 5.866, "dielectric_dependent_pbe0": 8.032, "dielectric_dependent_pbe0_with_vibrations": 7.605}, "cations": {"Al": {"anions_around": 4.333, "median_bond_angstrom": 1.791}, "Be": {"anions_around": 3.6, "median_bond_angstrom": 1.595}}, "largest_force_left_ev_angstrom": 0.057, "structure_from_learned_potential": {"lattice_angstrom": [[11.372, 0.0, 0.0], [0.0, 11.372, 0.0], [0.0, 0.0, 11.372]], "sites_fractional": [["O", 0.2756, 0.9889, 0.8301], ["Al", 0.214, 0.1115, 0.6086], ["O", 0.6862, 0.5021, 0.0613], ["O", 0.1284, 0.9045, 0.3342], ["Al", 0.9708, 0.2467, 0.6844], ["O", 0.4151, 0.9602, 0.2221], ["Al", 0.2624, 0.583, 0.4576], ["Al", 0.9234, 0.2704, 0.9864], ["Be", 0.6237, 0.3974, 0.5184], ["O", 0.6805, 0.4459, 0.8562], ["Be", 0.2384, 0.9005, 0.7309], ["O", 0.7044, 0.8902, 0.8102], ["O", 0.4819, 0.0928, 0.4163], ["O", 0.9784, 0.7208, 0.2712], ["Be", 0.0146, 0.502, 0.7426], ["O", 0.3657, 0.2228, 0.8697], ["Be", 0.4773, 0.5708, 0.4743], ["Be", 0.2137, 0.6948, 0.7627], ["Be", 0.4768, 0.6634, 0.8345], ["O", 0.036, 0.6361, 0.0359], ["Al", 0.2546, 0.8407, 0.5265], ["O", 0.1934, 0.721, 0.4471], ["Al", 0.3037, 0.9892, 0.1209], ["O", 0.3637, 0.3028, 0.343], ["Be", 0.5541, 0.3782, 0.8448], ["O", 0.2035, 0.0885, 0.189], ["O", 0.1471, 0.2967, 0.2357], ["O", 0.9998, 0.5112, 0.2531], ["Al", 0.6123, 0.7389, 0.6004], ["O", 0.5936, 0.8737, 0.0506], ["O", 0.5453, 0.3252, 0.9971], ["O", 0.9238, 0.5222, 0.4727], ["Al", 0.9412, 0.0005, 0.0194], ["Be", 0.2718, 0.2866, 0.9524], ["O", 0.5596, 0.6639, 0.939], ["Be", 0.1713, 0.4374, 0.6319], ["O", 0.7876, 0.0282, 0.0098], ["Al", 0.7396, 0.1479, 0.1123], ["Al", 0.6211, 0.5416, 0.192], ["O", 0.1504, 0.5659, 0.7319], ["Al", 0.1494, 0.0592, 0.3321], ["Be", 0.283, 0.3012, 0.2342], ["O", 0.5763, 0.6699, 0.4663], ["Al", 0.8709, 0.0969, 0.4033], ["Al", 0.6616, 0.9651, 0.9405], ["Be", 0.6802, 0.3799, 0.0003], ["O", 0.8033, 0.6981, 0.4479], ["O", 0.7044, 0.4825, 0.5897], ["O", 0.9661, 0.2222, 0.8493], ["O", 0.5267, 0.6753, 0.176], ["O", 0.1748, 0.1803, 0.9579], ["Al", 0.2949, 0.4915, 0.8026], ["O", 0.3688, 0.5522, 0.3421], ["O", 0.9048, 0.1689, 0.5442], ["O", 0.2231, 0.1265, 0.4486], ["Be", 0.6822, 0.9553, 0.6863], ["O", 0.3286, 0.3165, 0.0982], ["Al", 0.7546, 0.1914, 0.5922], ["Be", 0.0765, 0.1332, 0.8473], ["Al", 0.1245, 0.204, 0.1093], ["Be", 0.6023, 0.1486, 0.4461], ["Al", 0.9778, 0.8712, 0.296], ["O", 0.3913, 0.5248, 0.0811], ["Be", 0.0338, 0.8627, 0.8402], ["O", 0.691, 0.0877, 0.6897], ["O", 0.0219, 0.99, 0.8899], ["O", 0.9524, 0.9468, 0.1624], ["O", 0.1044, 0.1571, 0.7059], ["O", 0.9763, 0.1447, 0.0807], ["O", 0.7749, 0.2768, 0.0294], ["O", 0.3379, 0.6419, 0.8162], ["O", 0.6107, 0.9131, 0.317], ["Al", 0.7828, 0.7564, 0.8034], ["Be", 0.9373, 0.0858, 0.2083], ["O", 0.3559, 0.1884, 0.6108], ["O", 0.5117, 0.7146, 0.7111], ["Be", 0.5564, 0.7368, 0.053], ["O", 0.7339, 0.5764, 0.2908], ["Al", 0.0884, 0.4833, 0.9962], ["O", 0.2904, 0.7806, 0.664], ["O", 0.2324, 0.8823, 0.045], ["O", 0.8861, 0.5424, 0.7063], ["O", 0.7817, 0.6545, 0.92], ["O", 0.5576, 0.2714, 0.749], ["O", 0.4415, 0.439, 0.8072], ["O", 0.5181, 0.443, 0.4564], ["O", 0.036, 0.3882, 0.6441], ["O", 0.2351, 0.7053, 0.2226], ["O", 0.9358, 0.7725, 0.8339], ["Be", 0.463, 0.399, 0.0995], ["O", 0.3489, 0.8768, 0.4129], ["Be", 0.6716, 0.5736, 0.9436], ["O", 0.2262, 0.4262, 0.9328], ["Al", 0.8932, 0.5976, 0.3357], ["Al", 0.3736, 0.6239, 0.2009], ["Be", 0.2257, 0.7976, 0.3305], ["O", 0.0059, 0.1083, 0.3256], ["O", 0.6427, 0.2638, 0.5089], ["O", 0.5912, 0.1083, 0.1204], ["Al", 0.7142, 0.9225, 0.4298], ["O", 0.7464, 0.7024, 0.6671], ["O", 0.1574, 0.8112, 0.8237], ["O", 0.6523, 0.8872, 0.5709], ["O", 0.7197, 0.0788, 0.4563], ["O", 0.1735, 0.4998, 0.1342], ["Be", 0.4451, 0.9585, 0.3602], ["Al", 0.0892, 0.6344, 0.187], ["Al", 0.9347, 0.6369, 0.92], ["O", 0.5826, 0.0888, 0.8906], ["Be", 0.283, 0.4516, 0.0661], ["O", 0.8155, 0.2947, 0.6964], ["Al", 0.4956, 0.1723, 0.9929], ["Al", 0.8217, 0.5954, 0.5716], ["Al", 0.367, 0.1919, 0.4508], ["O", 0.5287, 0.4202, 0.2221], ["O", 0.0268, 0.3544, 0.0636], ["O", 0.987, 0.4931, 0.8801], ["Be", 0.2256, 0.893, 0.9177], ["Al", 0.3992, 0.2939, 0.7292], ["Be", 0.6101, 0.1527, 0.7752], ["O", 0.3742, 0.5961, 0.5639], ["Al", 0.7676, 0.4372, 0.7258], ["O", 0.3796, 0.0753, 0.0203], ["Be", 0.452, 0.4155, 0.34], ["Be", 0.0293, 0.4568, 0.5159], ["Be", 0.3041, 0.0988, 0.9054], ["O", 0.162, 0.4747, 0.4968], ["Al", 0.5616, 0.9616, 0.1787], ["Be", 0.0772, 0.4112, 0.2014], ["O", 0.1968, 0.9588, 0.6101], ["Be", 0.6888, 0.6538, 0.3932], ["Be", 0.3856, 0.6812, 0.669], ["O", 0.2702, 0.3781, 0.6963], ["O", 0.8111, 0.13, 0.2462], ["O", 0.8684, 0.932, 0.3934]]}, "structure_after_r2scan": {"lattice_angstrom": [[11.423, -0.121, 0.037], [-0.121, 11.355, -0.161], [0.037, -0.161, 11.375]], "sites_fractional": [["O", 0.2838, 0.9868, 0.8305], ["Al", 0.2119, 0.1121, 0.6062], ["O", 0.6851, 0.5037, 0.0621], ["O", 0.1238, 0.9025, 0.3311], ["Al", 0.9699, 0.2457, 0.6855], ["O", 0.4142, 0.9646, 0.219], ["Al", 0.2627, 0.5842, 0.4555], ["Al", 0.921, 0.2693, 0.9877], ["Be", 0.6216, 0.3979, 0.5198], ["O", 0.6803, 0.4436, 0.8579], ["Be", 0.2419, 0.9021, 0.7294], ["O", 0.7081, 0.8903, 0.81], ["O", 0.4795, 0.0965, 0.4144], ["O", 0.9761, 0.7185, 0.2717], ["Be", 0.0152, 0.5022, 0.7425], ["O", 0.3555, 0.2252, 0.8618], ["Be", 0.4805, 0.5703, 0.4766], ["Be", 0.2165, 0.6944, 0.7618], ["Be", 0.4803, 0.6605, 0.833], ["O", 0.0357, 0.6366, 0.0394], ["Al", 0.2599, 0.8408, 0.5274], ["O", 0.1942, 0.7216, 0.4484], ["Al", 0.3054, 0.9914, 0.1182], ["O", 0.3604, 0.302, 0.3398], ["Be", 0.5528, 0.3763, 0.8462], ["O", 0.2005, 0.0857, 0.1864], ["O", 0.1442, 0.2973, 0.2316], ["O", 0.0021, 0.5097, 0.2557], ["Al", 0.6201, 0.7371, 0.603], ["O", 0.5917, 0.8743, 0.0493], ["O", 0.5442, 0.324, 0.9979], ["O", 0.9242, 0.5138, 0.4734], ["Al", 0.9381, 0.999, 0.0179], ["Be", 0.2674, 0.2875, 0.9482], ["O", 0.5614, 0.6614, 0.9384], ["Be", 0.1732, 0.442, 0.6324], ["O", 0.7859, 0.0284, 0.0112], ["Al", 0.7414, 0.1487, 0.1163], ["Al", 0.6203, 0.544, 0.1932], ["O", 0.1512, 0.5674, 0.7314], ["Al", 0.1466, 0.0566, 0.3296], ["Be", 0.2798, 0.3036, 0.2316], ["O", 0.582, 0.6674, 0.4679], ["Al", 0.8691, 0.0966, 0.4036], ["Al", 0.6604, 0.9651, 0.9398], ["Be", 0.6798, 0.3791, 0.0027], ["O", 0.8104, 0.6901, 0.452], ["O", 0.7035, 0.482, 0.5939], ["O", 0.9629, 0.2194, 0.8496], ["O", 0.5283, 0.6772, 0.1768], ["O", 0.1706, 0.1803, 0.9574], ["Al", 0.298, 0.4927, 0.8042], ["O", 0.3673, 0.5506, 0.3393], ["O", 0.9028, 0.167, 0.5462], ["O", 0.2205, 0.1255, 0.4467], ["Be", 0.6872, 0.9548, 0.6876], ["O", 0.3256, 0.3204, 0.0968], ["Al", 0.7523, 0.1919, 0.5936], ["Be", 0.0734, 0.1333, 0.8464], ["Al", 0.1238, 0.1991, 0.1085], ["Be", 0.6004, 0.1502, 0.4468], ["Al", 0.973, 0.87, 0.2927], ["O", 0.3909, 0.5269, 0.0788], ["Be", 0.038, 0.8626, 0.8417], ["O", 0.6895, 0.0878, 0.6912], ["O", 0.0228, 0.9906, 0.8901], ["O", 0.9495, 0.9449, 0.1594], ["O", 0.1022, 0.1564, 0.7047], ["O", 0.9738, 0.1451, 0.0821], ["O", 0.7732, 0.2766, 0.0327], ["O", 0.3404, 0.6444, 0.8142], ["O", 0.6033, 0.915, 0.3179], ["Al", 0.7861, 0.7563, 0.8073], ["Be", 0.9357, 0.0847, 0.209], ["O", 0.3531, 0.1905, 0.607], ["O", 0.5169, 0.713, 0.7115], ["Be", 0.5563, 0.7358, 0.0533], ["O", 0.7355, 0.5728, 0.2909], ["Al", 0.0872, 0.4847, 0.9952], ["O", 0.2985, 0.7848, 0.6637], ["O", 0.242, 0.8777, 0.0409], ["O", 0.8878, 0.5421, 0.7076], ["O", 0.7826, 0.6541, 0.9214], ["O", 0.5533, 0.2681, 0.7508], ["O", 0.4433, 0.441, 0.8109], ["O", 0.5175, 0.4416, 0.4557], ["O", 0.0377, 0.3872, 0.6449], ["O", 0.2366, 0.7056, 0.224], ["O", 0.9379, 0.7732, 0.8416], ["Be", 0.4587, 0.4011, 0.0981], ["O", 0.3456, 0.8794, 0.4086], ["Be", 0.672, 0.572, 0.9445], ["O", 0.2244, 0.4273, 0.9308], ["Al", 0.8957, 0.5933, 0.3388], ["Al", 0.3738, 0.6252, 0.2016], ["Be", 0.2235, 0.7991, 0.3312], ["O", 0.0048, 0.1058, 0.326], ["O", 0.6421, 0.2649, 0.5126], ["O", 0.5926, 0.1091, 0.1244], ["Al", 0.7084, 0.9252, 0.4283], ["O", 0.7524, 0.7028, 0.6689], ["O", 0.1595, 0.8112, 0.8205], ["O", 0.658, 0.8853, 0.5711], ["O", 0.7166, 0.0806, 0.4567], ["O", 0.1725, 0.5013, 0.1324], ["Be", 0.4432, 0.9613, 0.3575], ["Al", 0.0896, 0.6336, 0.1897], ["Al", 0.9352, 0.6373, 0.9237], ["O", 0.582, 0.0874, 0.8928], ["Be", 0.2812, 0.4532, 0.0647], ["O", 0.8164, 0.2959, 0.6983], ["Al", 0.5025, 0.1703, 0.0019], ["Al", 0.8255, 0.5913, 0.574], ["Al", 0.3642, 0.1938, 0.4477], ["O", 0.5252, 0.4229, 0.2201], ["O", 0.0219, 0.3587, 0.0625], ["O", 0.9874, 0.494, 0.8793], ["Be", 0.2348, 0.8897, 0.9147], ["Al", 0.3971, 0.2947, 0.7274], ["Be", 0.6062, 0.151, 0.7766], ["O", 0.3754, 0.5997, 0.5607], ["Al", 0.7677, 0.4373, 0.7276], ["O", 0.3773, 0.0846, 0.0209], ["Be", 0.4498, 0.4157, 0.3382], ["Be", 0.0302, 0.4527, 0.5162], ["Be", 0.306, 0.1017, 0.9029], ["O", 0.1621, 0.4758, 0.4971], ["Al", 0.5609, 0.9617, 0.1794], ["Be", 0.0751, 0.4101, 0.1971], ["O", 0.1999, 0.9586, 0.6109], ["Be", 0.6953, 0.648, 0.3972], ["Be", 0.3899, 0.6847, 0.6683], ["O", 0.2744, 0.3841, 0.6909], ["O", 0.8117, 0.1305, 0.2487], ["O", 0.8613, 0.9311, 0.3887]]}, "run_times": ["r²SCAN and HSE06 on the channel's crystal in our DFT code (4 atoms): 11 s on 16 vCPUs (Intel Xeon).", "melt, quench and vibrations of the glass with PET-MAD, 6 runs (135 atoms): 2,128 to 3,064 s each on 4 vCPUs (AMD EPYC).", "r²SCAN relaxation of the glass in our DFT code, 6 runs (135 atoms): 170 to 282 s each on 16 vCPUs (AMD EPYC, Intel Xeon).", "levels of the glass in our DFT code, once with HSE06 and twice with dielectric-dependent PBE0, 6 runs (135 atoms): 142 to 281 s each on 16 vCPUs (AMD EPYC, Intel Xeon).", "melt and quench of the insulator on the channel with PET-MAD, 10 runs (321 atoms): 1,097 to 2,917 s each on 16 vCPUs (AMD EPYC, Intel Xeon).", "r²SCAN relaxation of the stack in our DFT code, 10 runs (411 atoms): 335 to 774 s each on 16 vCPUs (AMD EPYC, Intel Xeon)."]}